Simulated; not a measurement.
{"material": "amorphous SiO₂/largely crystalline HfO₂ with an oxide layer of 75% Ta and 25% Zr", "family": "dipole layers between amorphous silica and largely crystalline hafnia", "design": {"dopant": "Zr", "codopant": "Ta", "share": 75}, "added_cations_1e14_per_cm2": {"Ta": 5.44, "Zr": 1.81}, "method": "Learned potentials made this structure. NEP89 quenched the two films, and PET-MAD relaxed them, and then, with every mass set to 25 u, melted the middle of the stack at 5000 K, held it at 3200 K for 4.5 ps, cooled it to 1400 K in 9 ps and then to 100 K, and relaxed it. r²SCAN at 500 eV (PAW, Γ point, dipole correction) then relaxed it for up to 12 steps, towards 0.12 eV/Å. Atoms tagged 0 stayed where the potentials put them, and those tagged 2 moved as one body. The undoped stacks' and crystalline oxides' values were calculated beforehand in the DFT code, with the same PAW files. A threshold shift is the vacuum step of a blank, which is the same stack with a layer of HfO₂, less this stack's.", "check_against_measurements": "This method missed its check: for six elements, differences between mean shifts were 0.32 V off, where 0.25 was allowed and predicting no change gives 0.44. That supports a large change's direction, and not its size. The other quantities are unchecked. No measured shift was compared for Zr.", "limits": "There is no silicon channel, gate metal or fixed charge, and the layer was put at the interface by hand. The potentials have no explicit long-range electrostatics. PET-MAD's energies favour large dipoles more than r²SCAN's do, so it probably exaggerates differences between layers. The slab's free faces can set its gap. The melt's height is fixed by an assumed volume for each oxide, which the added thickness mostly repeats.", "note": "This is one small glass. Its step scatters from glass to glass by 0.6 to 1.2 V, depending on the layer, so only the mean of many is a prediction. A state's shares are as the DFT code divides it among the atoms, and another division would give other shares.", "zero_of_the_shifts": "The blank only adds HfO₂ to HfO₂, which should shift nothing, yet its vacuum step lies 0.26 ± 0.05 V from that of the stack with no layer, for an unknown cause. So the zero of these shifts is unsure by about that much, and those from the blank were mostly more negative than the measured ones. This layer's mean shift is negative from the blank and positive from the stack with no layer, so the calculation doesn't show which way it moves a threshold.", "threshold_shift_of_all_cells_V": {"mean": -0.092, "standard_error": 0.071, "cells": 126, "mean_from_the_stack_with_no_layer": 0.18}, "r2SCAN": {"vacuum_step_hafnia_less_silica_eV": 0.763, "slab_gap_eV": 2.7, "highest_filled_state_shares": {"O": 0.95, "Si": 0.0, "Hf": 0.05, "Ta": 0.0, "Zr": 0.0}, "lowest_empty_state_shares": {"O": 0.34, "Si": 0.01, "Hf": 0.03, "Ta": 0.43, "Zr": 0.19}, "threshold_shift_V": -2.152, "largest_force_left_eV_per_angstrom": 0.093, "dopants": {"Ta": {"effective_coordination_number": 4.77, "oxygen_bond_angstrom": 1.925, "share_of_its_oxygens_on_Si": 0.14, "share_of_its_oxygens_on_Hf": 0.71}, "Zr": {"effective_coordination_number": 4.17, "oxygen_bond_angstrom": 2.02, "share_of_its_oxygens_on_Si": 0.0, "share_of_its_oxygens_on_Hf": 0.78}}, "Si_O_Si_bridges": 45, "oxygens_on_one_Si": 6, "O_O_bonds": 0}, "structure_from_the_learned_potentials": {"cell_angstrom": [10.5, 10.5, 30.0], "elements": "O O O Si O O Si Si O O O O O O Si O O Si Si O O O Si O O Si Si Si Si O O O Si Si O O O O O O O O O Si O Si O O O O O O Si Si Si O Si O Si O Si O O Si O Si Si O O O O O O O Hf O O O Hf O O O Hf O O O O Hf Hf Hf O Hf Hf Hf O Hf Hf O Hf O Hf Hf O O O Hf Hf O O O O O Hf O O O Hf O O O Hf Hf O Hf O Hf Hf O O O O O O O O O Hf O O O O O O O O O O Ta O O O Zr O O Zr O Ta O O O Ta Ta Ta O O O O Ta O O O", "tags": "001010111011001110000110000011110101011110001100110011000111111100001100212122211211121222112121112111212212211112122212222121111112221122221212111111111111111111111111111", "positions_angstrom": [[1.993, 1.491, 9.085], [4.124, 2.274, 7.688], [0.146, 10.488, 11.6], [9.264, 4.665, 6.163], [8.645, 8.7, 10.131], [5.684, 2.677, 5.656], [4.78, 9.868, 9.744], [4.727, 0.78, 12.291], [8.286, 0.65, 10.628], [8.797, 4.752, 7.718], [7.363, 8.504, 12.466], [1.047, 5.645, 9.643], [2.145, 7.383, 8.148], [10.11, 0.345, 8.84], [6.418, 5.13, 10.978], [6.988, 6.627, 10.75], [3.209, 3.762, 9.903], [0.971, 0.713, 8.077], [4.201, 2.12, 6.082], [4.209, 0.537, 5.72], [8.827, 8.846, 6.173], [3.412, 1.466, 12.977], [8.734, 10.177, 9.395], [0.707, 1.694, 6.794], [6.186, 9.282, 6.152], [2.077, 8.446, 6.915], [9.853, 7.606, 6.483], [4.667, 9.713, 6.541], [8.581, 8.968, 13.424], [3.646, 5.415, 14.097], [7.243, 4.419, 12.187], [6.592, 4.45, 9.509], [0.854, 7.152, 9.112], [9.837, 3.57, 11.22], [7.365, 2.613, 7.787], [6.076, 1.378, 12.966], [4.688, 10.034, 8.129], [3.569, 8.975, 10.403], [9.956, 8.335, 12.797], [0.749, 8.158, 10.378], [4.175, 7.28, 12.466], [10.065, 7.369, 8.109], [2.804, 2.816, 5.509], [7.881, 3.848, 8.705], [4.775, 0.77, 10.637], [9.267, 0.794, 11.914], [1.689, 9.894, 7.52], [1.978, 3.761, 7.786], [0.868, 3.378, 10.805], [4.919, 5.04, 11.579], [3.549, 8.567, 6.24], [7.71, 10.076, 8.176], [3.554, 8.699, 12.016], [1.904, 4.564, 10.493], [2.926, 2.761, 8.655], [8.186, 3.61, 5.49], [1.425, 3.113, 6.401], [6.099, 9.033, 10.157], [7.269, 8.201, 10.868], [9.464, 2.339, 12.219], [3.769, 5.701, 12.507], [8.594, 0.148, 13.282], [6.365, 0.152, 15.663], [0.589, 8.925, 11.789], [9.304, 6.249, 5.747], [7.235, 2.443, 6.165], [7.643, 9.903, 6.566], [7.726, 0.898, 5.874], [8.908, 3.476, 9.912], [2.348, 5.368, 11.833], [0.268, 4.088, 5.83], [0.856, 7.983, 5.932], [8.344, 4.851, 24.457], [1.746, 6.874, 19.434], [1.799, 3.098, 24.081], [4.385, 8.241, 15.609], [8.341, 1.352, 24.453], [0.328, 10.1, 22.696], [9.714, 8.349, 22.982], [3.183, 10.171, 18.627], [10.339, 8.254, 16.528], [0.326, 3.101, 22.694], [3.508, 6.629, 20.338], [1.67, 5.675, 16.707], [9.514, 8.379, 20.766], [3.051, 10.106, 22.498], [4.353, 8.371, 20.83], [1.8, 10.099, 24.084], [1.8, 6.598, 24.077], [7.051, 6.599, 24.085], [5.017, 5.258, 16.437], [4.84, 3.052, 20.078], [4.466, 8.351, 22.98], [4.719, 10.082, 19.854], [3.094, 8.351, 24.45], [8.634, 10.112, 20.283], [8.698, 6.921, 16.151], [4.656, 6.648, 18.737], [7.047, 3.098, 24.082], [9.73, 6.63, 18.199], [8.517, 3.189, 20.229], [8.843, 3.305, 16.933], [0.651, 1.35, 24.509], [5.453, 9.521, 17.865], [3.094, 4.848, 24.448], [9.714, 1.349, 22.982], [1.331, 4.642, 14.965], [5.903, 8.353, 24.51], [5.576, 3.098, 22.692], [8.261, 3.269, 14.603], [4.32, 1.261, 20.816], [0.824, 0.502, 14.773], [6.953, 0.52, 17.706], [3.053, 6.601, 22.494], [6.663, 2.728, 20.494], [5.578, 6.601, 22.695], [4.461, 1.348, 22.982], [0.653, 4.852, 24.507], [5.549, 4.171, 18.488], [8.302, 10.1, 22.499], [7.049, 10.099, 24.082], [9.712, 4.85, 22.982], [8.344, 8.349, 24.455], [4.56, 3.258, 17.015], [0.653, 8.347, 24.508], [8.834, 6.515, 20.142], [1.321, 2.765, 17.77], [7.327, 6.201, 14.318], [3.092, 3.167, 18.574], [2.261, 8.446, 17.068], [9.636, 4.824, 20.905], [8.301, 6.599, 22.499], [0.328, 6.599, 22.688], [5.902, 4.849, 24.507], [7.917, 2.251, 18.321], [9.443, 1.349, 20.746], [4.465, 4.849, 22.978], [5.9, 1.349, 24.508], [3.047, 3.095, 22.495], [3.093, 1.351, 24.458], [4.299, 4.864, 20.85], [8.298, 3.103, 22.498], [10.143, 3.43, 18.577], [5.58, 10.1, 22.689], [2.028, 8.855, 12.525], [7.977, 5.066, 16.827], [5.261, 1.666, 18.08], [3.792, 9.608, 16.894], [7.171, 7.332, 19.355], [8.466, 8.673, 14.977], [1.438, 3.138, 13.713], [10.073, 10.315, 16.462], [8.811, 10.05, 18.157], [6.764, 7.228, 16.689], [5.321, 6.626, 15.157], [5.861, 2.724, 15.492], [1.086, 7.125, 17.695], [9.933, 5.648, 14.784], [8.553, 1.249, 16.05], [7.674, 4.974, 19.396], [6.981, 1.539, 14.658], [2.273, 1.614, 14.512], [8.438, 4.838, 13.624], [0.22, 3.413, 16.111], [2.675, 3.085, 15.93], [3.431, 0.593, 15.77], [0.788, 0.904, 17.523], [6.363, 5.976, 18.241], [6.768, 10.448, 19.778], [9.75, 4.882, 12.185], [4.565, 9.727, 12.735]]}, "structure_after_r2SCAN": {"cell_angstrom": [10.5, 10.5, 30.0], "elements": "O O O Si O O Si Si O O O O O O Si O O Si Si O O O Si O O Si Si Si Si O O O Si Si O O O O O O O O O Si O Si O O O O O O Si Si Si O Si O Si O Si O O Si O Si Si O O O O O O O Hf O O O Hf O O O Hf O O O O Hf Hf Hf O Hf Hf Hf O Hf Hf O Hf O Hf Hf O O O Hf Hf O O O O O Hf O O O Hf O O O Hf Hf O Hf O Hf Hf O O O O O O O O O Hf O O O O O O O O O O Ta O O O Zr O O Zr O Ta O O O Ta Ta Ta O O O O Ta O O O", "tags": "001010111011001110000110000011110101011110001100110011000111111100001100212122211211121222112121112111212212211112122212222121111112221122221212111111111111111111111111111", "positions_angstrom": [[1.993, 1.491, 9.085], [4.124, 2.274, 7.688], [0.222, 10.497, 11.526], [9.264, 4.665, 6.163], [8.656, 8.708, 10.123], [5.684, 2.677, 5.656], [4.804, 9.879, 9.736], [4.833, 0.85, 12.212], [8.322, 0.67, 10.618], [8.797, 4.752, 7.718], [7.385, 8.605, 12.468], [1.002, 5.618, 9.551], [2.145, 7.383, 8.148], [10.11, 0.345, 8.84], [6.488, 5.139, 11.026], [7.031, 6.65, 10.794], [3.261, 3.798, 9.852], [0.971, 0.713, 8.077], [4.201, 2.12, 6.082], [4.209, 0.537, 5.72], [8.827, 8.846, 6.173], [3.546, 1.618, 12.829], [8.734, 10.183, 9.397], [0.707, 1.694, 6.794], [6.186, 9.282, 6.152], [2.077, 8.446, 6.915], [9.853, 7.606, 6.483], [4.667, 9.713, 6.541], [8.647, 9.03, 13.395], [3.452, 5.468, 13.985], [7.359, 4.424, 12.177], [6.631, 4.478, 9.532], [0.854, 7.152, 9.112], [9.908, 3.595, 11.139], [7.365, 2.613, 7.787], [6.228, 1.396, 12.809], [4.688, 10.034, 8.129], [3.579, 9.017, 10.394], [9.979, 8.353, 12.731], [0.781, 8.145, 10.37], [4.262, 7.333, 12.428], [10.065, 7.369, 8.109], [2.804, 2.816, 5.509], [7.881, 3.848, 8.705], [4.846, 0.804, 10.556], [9.364, 0.828, 11.856], [1.689, 9.894, 7.52], [1.978, 3.761, 7.786], [0.946, 3.399, 10.742], [4.992, 5.055, 11.638], [3.549, 8.567, 6.24], [7.71, 10.076, 8.176], [3.601, 8.745, 12.011], [1.943, 4.611, 10.409], [2.926, 2.761, 8.655], [8.186, 3.61, 5.49], [1.425, 3.113, 6.401], [6.109, 9.017, 10.137], [7.285, 8.228, 10.885], [9.565, 2.372, 12.152], [3.788, 5.772, 12.447], [8.709, 0.196, 13.226], [6.545, 0.265, 15.507], [0.644, 8.938, 11.768], [9.304, 6.249, 5.747], [7.235, 2.443, 6.165], [7.643, 9.903, 6.566], [7.726, 0.898, 5.874], [8.955, 3.438, 9.854], [2.428, 5.55, 11.621], [0.268, 4.088, 5.83], [0.856, 7.983, 5.932], [8.691, 4.939, 24.242], [2.003, 6.96, 19.315], [2.147, 3.186, 23.866], [4.665, 8.427, 15.434], [8.689, 1.439, 24.238], [0.676, 10.187, 22.481], [10.062, 8.436, 22.768], [3.441, 10.311, 18.481], [10.679, 8.353, 16.324], [0.674, 3.188, 22.479], [3.797, 6.706, 20.154], [1.869, 5.713, 16.641], [9.827, 8.474, 20.556], [3.398, 10.194, 22.283], [4.672, 8.423, 20.622], [2.148, 10.187, 23.869], [2.148, 6.685, 23.862], [7.398, 6.686, 23.87], [5.23, 5.347, 16.14], [5.132, 3.15, 19.874], [4.814, 8.439, 22.765], [4.994, 10.158, 19.701], [3.442, 8.439, 24.235], [8.922, 10.202, 20.104], [9.04, 7.009, 16.069], [4.918, 6.706, 18.52], [7.395, 3.186, 23.867], [9.966, 6.794, 18.033], [8.824, 3.267, 20.054], [9.095, 3.374, 16.764], [0.999, 1.438, 24.295], [5.701, 9.599, 17.72], [3.442, 4.936, 24.233], [10.062, 1.437, 22.767], [1.608, 4.762, 14.83], [6.251, 8.44, 24.295], [5.924, 3.186, 22.477], [8.454, 3.362, 14.508], [4.649, 1.359, 20.614], [0.974, 0.587, 14.568], [7.201, 0.608, 17.548], [3.4, 6.688, 22.279], [6.957, 2.831, 20.262], [5.926, 6.688, 22.48], [4.809, 1.436, 22.767], [1.001, 4.94, 24.292], [5.842, 4.262, 18.258], [8.65, 10.187, 22.284], [7.397, 10.187, 23.867], [10.06, 4.937, 22.768], [8.692, 8.437, 24.24], [4.787, 3.391, 16.814], [1.001, 8.434, 24.293], [9.092, 6.607, 20.048], [1.559, 2.857, 17.626], [7.583, 6.36, 14.154], [3.362, 3.284, 18.379], [2.607, 8.491, 16.96], [9.962, 4.921, 20.695], [8.648, 6.687, 22.284], [0.676, 6.686, 22.473], [6.25, 4.937, 24.292], [8.187, 2.317, 18.145], [9.755, 1.423, 20.531], [4.813, 4.937, 22.763], [6.248, 1.436, 24.293], [3.395, 3.182, 22.28], [3.441, 1.438, 24.243], [4.645, 4.969, 20.639], [8.646, 3.19, 22.283], [10.381, 3.501, 18.426], [5.928, 10.188, 22.474], [2.07, 8.836, 12.522], [8.252, 5.167, 16.657], [5.52, 1.769, 17.822], [4.047, 9.758, 16.752], [7.388, 7.402, 19.303], [8.634, 8.776, 14.956], [1.547, 3.246, 13.578], [10.294, 10.4, 16.299], [9.078, 10.122, 17.972], [7.064, 7.338, 16.6], [5.701, 6.853, 15.112], [5.994, 2.824, 15.232], [1.374, 7.223, 17.577], [10.167, 5.747, 14.646], [8.743, 1.326, 15.88], [7.975, 5.06, 19.233], [7.159, 1.638, 14.493], [2.405, 1.731, 14.372], [8.644, 4.942, 13.551], [0.457, 3.466, 15.981], [2.888, 3.187, 15.755], [3.586, 0.695, 15.588], [1.032, 0.995, 17.326], [6.659, 6.067, 18.136], [7.045, 10.534, 19.603], [9.838, 4.959, 12.021], [4.596, 9.811, 12.684]]}, "run_times": ["melt and quench of 2 cells with the learned potential PET-MAD, 64 runs (171 atoms): 2,105 to 7,622 s each on 4 vCPUs (AMD EPYC, Intel Xeon).", "r²SCAN relaxation, 127 runs (171 atoms): 131 to 678 s each on 16 vCPUs (AMD EPYC, Intel Xeon).", "HSE06 single point, 4 runs (171 atoms): 549 to 724 s each on 16 vCPUs (AMD EPYC)."]}